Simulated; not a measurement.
{"formula": "Na2SrGeS4", "space_group": "R3c", "property": "relaxed structure and ground state", "method": {"name": "optB88-vdW", "program": "VASP 6.6.1", "in_general": "The crystal is relaxed with density functional theory in VASP, a plane-wave PAW code, using optB88-vdW, a nonlocal van der Waals functional, with spin. DFT starts from a learned potential's guess (PET-MAD or PET-OMat) where that lies near the starting structure, and from the starting structure too where the guess goes far. A few collinear magnetic orders are tried wherever a moment survives, and the relaxation keeps the starting symmetry unless such an order lowers it. All this is at 0 K, for perfectly ordered crystals, without zero-point energy, spin–orbit coupling or a Hubbard U. VASP gives the energies, forces and stresses, and our own optimiser moves the atoms and the cell, with the stress corrected for the finite cutoff."}, "values": {"volume_Å3_per_atom": 23.26, "density_g_per_cm3": 2.99, "formation_energy_eV_per_atom": -1.312, "band_gap_eV": 2.47, "least_direct_gap_eV": 2.47, "magnetic_order": "none"}, "structure": {"cell": {"a": 23.575, "c": 6.958}, "sites": [["Na", "18b", 0.0061, 0.4642, 0], ["Na", "18b", 0.0677, 0.3577, 0.8126], ["Sr", "18b", 0.1447, 0.0096, 0.2731], ["Ge", "18b", 0.0001, 0.1901, 0.7753], ["S", "18b", 0.0024, 0.2542, 0.5288], ["S", "18b", 0.0077, 0.1037, 0.6773], ["S", "18b", 0.0758, 0.253, 0.9913], ["S", "18b", 0.1862, 0.4262, 0.6119]], "relaxed_in": "optB88-vdW", "starting_structure": "a measured one from the Crystallography Open Database", "before_relaxation": {"space_group": "R3c", "cell": {"a": 23.543, "c": 6.946}, "sites": [["Na", "18b", 0.0043, 0.465, 0], ["Na", "18b", 0.0636, 0.3544, 0.8247], ["Sr", "18b", 0.1475, 0.0087, 0.2852], ["Ge", "18b", 0.0008, 0.1892, 0.7867], ["S", "18b", 0.0023, 0.2504, 0.5418], ["S", "18b", 0.0067, 0.1022, 0.6912], ["S", "18b", 0.0779, 0.2486, 0.9951], ["S", "18b", 0.1849, 0.4273, 0.6203]]}}, "measured": ["Measured at an unlisted temperature: a = 23.543 Å and c = 6.946 Å (Wu et al., Chemical Science, 2019; COD 1550650). The relaxed volume is 0.5% larger. In the measured cell, the relaxed fractional coordinates put every atom within 0.15 Å of its measured place."], "notes_on_the_results": {"notes": ["Relaxed Na₂SrGeS₄: space group R3c, 48 atoms in the primitive cell, 23.26 Å³ per atom, 2.99 g/cm³", "Neighbours: Na1 has 6 S at 2.81 to 2.98 Å [NaS₆ octahedron, angles 78 to 100°]. Na2 has 6 S at 2.80 to 3.27 Å. Sr has 7 S at 2.99 to 3.22 Å. Ge has 4 S at 2.23 to 2.27 Å [GeS₄ tetrahedron, angles 103 to 114°]. S1 has 1 Ge at 2.27 Å, 5 Na at 2.86 to 3.27 Å and 1 Sr at 3.22 Å. S2 has 1 Ge at 2.24 Å and 3 Sr (1 at 2.99, 1 at 3.00 and 1 at 3.04 Å). S3 has 1 Ge at 2.23 Å, 4 Na at 2.82 to 3.16 Å and 1 Sr at 3.17 Å. S4 has 1 Ge at 2.25 Å, 3 Na (1 at 2.80, 1 at 2.81 and 1 at 2.98 Å) and 2 Sr at 3.12 Å. The shortest Na–Na distance is 3.36 Å, Na–Ge 3.41 Å, Na–Sr 3.65 Å and Sr–Ge 3.67 Å.", "DFT ends in this structure both from the starting structure and from a learned potential's guess.", "Formation energy: −1.312 eV per atom, from bcc Na (space group Im-3m), fcc Sr (space group Fm-3m), Ge (space group Fd-3m) and orthorhombic S₈ (space group Fddd).", "Magnetism: no moments survive from a start with parallel spins.", "Band gap (optB88-vdW): 2.47 eV, direct, at Γ."]}, "run_times": {"this_calculation": ["The learned potential PET-MAD, first guess at the structure, which DFT may not use (48 atoms): 16 s on 4 vCPUs (Intel Xeon).", "VASP, optB88-vdW single point, 3 runs (48 atoms): from 4.7 min (5 k-points, spin-polarised, light settings) to 5.9 min (20 k-points) on 32 vCPUs (AMD EPYC), summing to 16 min.", "The learned potential PET-OMat, finite-difference Hessian to precondition DFT's relaxation, 2 runs (48 atoms): 17 to 19 s each on 4 vCPUs (Intel Xeon).", "VASP, optB88-vdW relaxation, 2 runs (48 atoms): 15 min (5 k-points, 3 steps) and 16 min (4 k-points, 6 steps) on 32 vCPUs.", "VASP, optB88-vdW single point with band energies (48 atoms, 8 k-points, bands at 29 k-points): 14 min on 32 vCPUs (AMD EPYC).", "Together these used 32 vCPU-hours."]}}